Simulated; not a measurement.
{"molecule": "Nb(NtBu)F", "what": "The cross section and rate for the ionisation of (tert-butylimido)fluoroniobium by electrons, with its polarisability, in the gas", "formula": "C4H9FNNb", "ligands": {"NtBu": "tert-butylimido"}, "about": "Each species is calculated as one molecule in vacuum, in its lowest form found. Molecules are chosen to fill series, and some have never been made.", "series": ["The ions of M(NtBu)F, in the gas", "The ions of Nb(NtBu)X, in the gas", "The ions of Nb(NtBu)Fₙ, in the gas"], "method": {"structure": "The lowest form found of the neutral, a triplet, from starts that the learned potential OrbMol-v2 proposed. It was relaxed in ωB97X-D3(BJ), in PySCF.", "cross_section": "The binary-encounter-Bethe (BEB) model of Kim and Rudd (Phys. Rev. A 50, 3954), a formula with no fitted constant, on the binding and kinetic energies of Hartree–Fock orbitals from PySCF 2.15.1. Those are in def2-TZVP. The level with the largest share (60%) of the orbital that ωB97X-D3(BJ)'s ion lacks is moved to ωB97M-V's vertical ionisation energy, as is any that lies above that, and the others keep Hartree–Fock's energies, which are often too deep. The rates depend strongly on those levels, so they're rougher than the peak. It's the total over all the ions that a collision gives, but leaves out excitation followed by autoionisation. Orbitals of like energies are listed together. Atoms beyond Ne have that basis uncontracted, and SBKJC core potentials, after Huo and Kim (Chem. Phys. Lett. 319, 576). Ionisation from those cores is left out.", "on_G₀W₀'s_levels": "The same sum, on ωB97X-D3(BJ)'s orbitals in that basis, with their binding energies from PySCF's G₀W₀ (density-fitted, by analytic continuation), and with no level moved. Each estimates a band of the photoelectron spectrum, without spin–orbit coupling, though beyond about 20 eV a real band often breaks up into satellites. Levels that DFT puts deeper than 40 eV only keep DFT's energies, and are marked so. A level's make-up is Löwdin's, in the free atoms' orbitals. Each spin has levels of its own, which only roughly stand for the ion's multiplets.", "dipole_and_polarisability": "ωB97M-V without its VV10 term, in PySCF, with all electrons in x2c-TZVPPall and diffuse functions. The polarisability is the electronic part alone, from the dipole in small static fields."}, "checks_against_measurements": ["On 1 measured peak cross section of a transition metal's compound, BEB on Hartree–Fock's levels is off by 0.30 Å² (2.0%), but that is too few to judge. BEB on G₀W₀'s levels is off by 9.7%.", "The rates, and the cross sections away from the peak, aren't checked.", "On 23 measured first photoelectron bands of transition metals' compounds (mostly closed shells), G₀W₀ is off by a mean of 0.25 eV (2.6%) and at most 0.7 eV, which passes the limit of 5% that was set beforehand. Their deeper levels aren't checked.", "On 16 measured polarisabilities (of hydrides, halides, three metallocenes and OsO4), ωB97M-V is off by a mean of 0.31 Å³ (3.6%), which passes the limit of 6% that was set beforehand, as do its trends. It had no case like this one, so this counts as unchecked."], "vertical_ionisation_energy_eV": {"ωB97M-V": 7.03, "PBE0-D3(BJ)": 7.07, "r²SCAN-D4": 7.04, "B2GP-PLYP-D3(BJ)": 7.02, "CCSD(T)": 7.01}, "Hartree–Fock_orbitals_[binding_eV,kinetic_eV,electrons]": [[7.8, 22.3, 1], [9.2, 43.4, 1, "moved to the ionisation energy"], [9.8, 41.0, 1], [10.5, 43.7, 1], [11.1, 44.0, 2], [13.0, 33.4, 2], [13.3, 33.9, 2], [13.5, 42.7, 2], [13.9, 28.4, 2], [14.8, 27.1, 4], [16.0, 70.1, 2], [16.0, 78.7, 1], [16.3, 35.7, 1], [16.4, 29.8, 2], [16.4, 68.4, 1], [16.5, 41.6, 1], [16.7, 54.3, 2], [17.0, 57.0, 2], [19.7, 42.1, 2], [25.3, 34.8, 4], [25.8, 47.7, 1], [26.9, 47.7, 1], [30.9, 40.3, 1], [31.7, 44.9, 1], [40.1, 102.9, 2], [44.0, 46.7, 1], [45.1, 48.7, 1], [46.2, 47.1, 1], [48.0, 45.5, 3], [74.4, 31.0, 1], [76.8, 30.6, 1], [305.5, 435.9, 8], [422.9, 602.0, 2], [713.6, 1013.4, 2]], "BEB_cross_section_Å²": {"8 eV": 0.146, "10 eV": 0.71, "12 eV": 1.47, "15 eV": 3.03, "20 eV": 6.78, "30 eV": 12.3, "50 eV": 17.0, "70 eV": 18.1, "100 eV": 17.8, "200 eV": 14.4, "500 eV": 8.62, "1000 eV": 5.26}, "its_peak": {"eV": 78, "Å²": 18.2}, "BEB_rate_coefficient_for_Maxwellian_electrons_m³_per_s": {"kT = 2 eV": {"value": 8.8e-16, "with_the_methods'_highest_and_lowest_ionisation_energies": [8.7e-16, 8.9e-16]}, "kT = 3 eV": {"value": 5.1e-15, "with_the_methods'_highest_and_lowest_ionisation_energies": [5e-15, 5.1e-15]}, "kT = 5 eV": {"value": 2.7e-14, "with_the_methods'_highest_and_lowest_ionisation_energies": [2.7e-14, 2.7e-14]}, "kT = 10 eV": {"value": 1.3e-13, "with_the_methods'_highest_and_lowest_ionisation_energies": [1.3e-13, 1.3e-13]}}, "on_G₀W₀'s_levels": {"G₀W₀_levels_[binding_eV,kinetic_eV,electrons,make-up]": [[7.2, 25.0, 1, "49% Nb 5s, 43% Nb 4d"], [7.4, 47.1, 1, "81% Nb 4d"], [9.5, 44.7, 3, "53% N 2p, 22% Nb 4d"], [9.7, 42.5, 1, "44% N 2p, 35% Nb 4d"], [12.2, 34.7, 4, "62% C 2p, 26% H 1s"], [12.3, 46.1, 2, "38% C 2p, 26% N 2p"], [13.1, 29.1, 2, "57% C 2p, 41% H 1s"], [13.8, 52.8, 2, "45% F 2p, 30% C 2p"], [13.9, 30.0, 2, "55% C 2p, 33% H 1s"], [13.9, 34.8, 1, "51% C 2p, 30% H 1s"], [13.9, 69.8, 2, "74% F 2p"], [14.0, 77.2, 1, "87% F 2p"], [14.5, 77.4, 2, "78% F 2p"], [15.2, 28.1, 4, "64% C 2p, 24% H 1s"], [15.4, 36.6, 2, "44% C 2p"], [17.5, 42.6, 2, "31% C 2p, 22% H 1s"], [22.3, 35.6, 4, "47% C 2s, 32% H 1s"], [22.6, 48.5, 2, "33% N 2s, 23% C 2s"], [26.5, 42.4, 2, "48% C 2s, 20% N 2s"], [34.3, 107.0, 2, "88% F 2s"], [40.6, 46.2, 2, "97% Nb 4p", "DFT's"], [42.0, 45.2, 4, "94% Nb 4p", "DFT's"], [66.6, 31.0, 2, "97% Nb 4s", "DFT's"], [279.6, 435.5, 8, "99% C 1s", "DFT's"], [391.5, 601.3, 2, "100% N 1s", "DFT's"], [672.4, 1012.9, 2, "100% F 1s", "DFT's"]], "BEB_cross_section_Å²": {"8 eV": 0.188, "10 eV": 0.836, "12 eV": 1.8, "15 eV": 4.01, "20 eV": 8.61, "30 eV": 14.8, "50 eV": 19.8, "70 eV": 20.9, "100 eV": 20.4, "200 eV": 16.3, "500 eV": 9.66, "1000 eV": 5.88}, "its_peak": {"eV": 74, "Å²": 20.9}, "BEB_rate_coefficient_for_Maxwellian_electrons_m³_per_s": {"kT = 2 eV": 1.1e-15, "kT = 3 eV": 6.4e-15, "kT = 5 eV": 3.4e-14, "kT = 10 eV": 1.6e-13}, "agreement": "Its first level, at 7.24 eV, is 3% above ωB97M-V's vertical ionisation energy. Its peak is 15% above that on Hartree–Fock's levels, and its rate at kT = 3 eV is 26% above theirs."}, "in_ωB97M-V": {"dipole_moment_D": 2.29, "mean_polarisability_Å³": 18.3}, "atoms_in_ωB97X-D3(BJ)_Å": "Nb 0.000 0.000 0.000; C -1.011 1.987 3.145; C -1.648 2.052 1.750; C -3.061 1.453 1.779; C -1.691 3.502 1.249; N -0.836 1.275 0.836; H -0.964 0.945 3.497; H -1.598 2.574 3.869; H 0.014 2.389 3.118; H -3.713 2.023 2.460; H -3.026 0.407 2.123; H -3.505 1.471 0.772; H -2.127 3.545 0.239; H -2.302 4.127 1.920; H -0.675 3.924 1.206; F -0.142 -1.809 0.607", "run_times": ["ωB97X-D3(BJ) relaxations of a neutral species, with its vibrations, and its single points in four functionals and with spin–orbit coupling, and its ions at that structure, its Hartree–Fock orbitals and its dipole in small fields, in PySCF (16 atoms): 2,140 s on 8 vCPUs (AMD EPYC).", "ωB97X-D3(BJ) single points of a neutral and its cation, with the neutral's Hartree–Fock orbitals and G0W0 levels, in PySCF (16 atoms): 306 s on 8 vCPUs (AMD EPYC)."]}